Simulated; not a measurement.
{"formula": "Li3BO3", "space_group": "P2_1/c", "property": "the electronic and static permittivities, Born charges and optical vibrations at Γ", "method": {"name": "the dielectric response, starting from the crystal as relaxed in LDA", "program": "our DFT code", "run_in": "LDA", "as_run": ["Our DFT code calculated the response to a field and the vibrations at Γ by perturbation theory in LDA, for the relaxed crystal."], "by_quantity": ["birefringence: LDA, of the electrons alone, at long wavelengths; in size", "refractive index: LDA, of the electrons alone, at long wavelengths"], "in_general": "Perturbation theory gives the electronic permittivity and, except in most magnets, the Born charges. Where it can't take the ground state's functional, another stands in. Harmonic vibrations give the ions' part. Against measurements, r²SCAN's electronic permittivity was typically 5% off (HSE06's 2%), at worst 31% high or 66% low, and the top frequency 3%. Across 120 crystals, r²SCAN's static permittivity was typically 4% off below 20, and 21% above. Our DFT code gives the electrons' response and force constants. A repeat uses VASP. Our own scripts take slopes where runs give only forces or Berry phases, impose symmetry and sum rules, find the modes, and apply Gonze and Lee's formulas."}, "notes": ["Our DFT code calculated the response to a field and the vibrations at Γ by perturbation theory in LDA, for the relaxed crystal."], "structure": {"cell": {"a": 3.161, "b": 9.034, "c": 8.15, "beta": 100.6}, "sites": [["Li", "4e", 0.0064, 0.2334, 0.4834], ["Li", "4e", 0.2225, 0.0237, 0.8882], ["Li", "4e", 0.4104, 0.5725, 0.868], ["B", "4e", 0.3018, 0.1863, 0.246], ["O", "4e", 0.13, 0.1727, 0.7217], ["O", "4e", 0.2745, 0.0934, 0.1104], ["O", "4e", 0.4733, 0.1371, 0.4029]], "relaxed_in": "LDA", "starting_structure": "a measured one from the Crystallography Open Database"}, "values": {"electronic_permittivity": 2.72, "static_permittivity": 6.6, "refractive_index": 1.648, "birefringence": 0.075, "lowest_optical_vibration_at_Γ_in_cm⁻¹": 117, "highest_vibration_at_Γ_without_the_longitudinal_shift_in_cm⁻¹": 1398, "highest_vibration_at_Γ_with_the_longitudinal_shift_in_cm⁻¹": 1417}, "notes_on_the_results": {"notes": ["Electronic permittivity ε∞, with the ions held: 2.73 along b, and from 2.59 to 2.84 in the plane of a and c, with a mean of 2.72. Well below the gap and above the vibrations, the mean gives a refractive index of 1.648, and the birefringence is 0.075.", "Born charges in e, as means over directions, with their range over an element's sites: Li +0.98 to +1.04, B +1.90, O −1.65 to −1.62.", "Static permittivity, with the ions free and the cell held: 6.13 along b, and from 5.32 to 8.40 in the plane of a and c, with a mean of 6.62. Of the 3.90 that the ions add to the mean, 0.47 comes from the vibration at 409 cm⁻¹ (kinetic energy 82% Li and 14% O), 0.43 from that at 208 cm⁻¹ (60% O and 39% Li) and 0.39 from that at 558 cm⁻¹ (84% Li and 16% O). The polar vibrations' mean frequency, weighted by what each adds and taken over inverse squares, is 361 cm⁻¹. That leaves out those under 208 cm⁻¹, which together add only 0.07.", "Optical vibrations at Γ, without the longitudinal shift, run from 117 to 1398 cm⁻¹, and number 81. The lowest one's kinetic energy is 66% O, 23% Li and 10% B, and the highest one's 71% B and 28% O. With the field that a long polar wave brings, the highest frequency in any direction is 1417 cm⁻¹."]}, "run_times": {"this_calculation": ["Our DFT code, LDA DFPT Γ-point phonons, permittivity and Born charges with their ground state (28 atoms, 48 k-points, 48-point k-mesh for the density and further k-points of its own for the field's response): 18 s on 16 vCPUs (AMD EPYC)."]}}